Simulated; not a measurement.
{"series": "Core levels of the products of the adsorption of PCl3 on bare silicides and aluminides", "what_changes": "the compound", "about": "These values are gathered from the members' own records, and the series may have further members that aren't given here. A pair of members is compared in the methods that have both. The methods disagree on it if two put it in opposite orders, each by more than any stated margin, and it's otherwise too close to tell if one is within that margin. Signs are counted likewise. A percentage is null where the mean size is within the margin. Agreement between methods doesn't show that they're right.", "quantities": [{"quantity": "P 2p3/2 binding energy from the Fermi level, in eV", "methods_and_checks": ["Plane-wave PAW DFT in VASP 6.6.1, as the difference of total energies with and without a core hole, corrected on a surface for the hole's periodic images. Each functional takes the same structure, which r²SCAN+rVV10 in our DFT code relaxed, mostly from a learned potential's proposal. Each element's binding energies are tied to one measured line, so the functionals' agreement on their size shows little, and it's their changes between members that test them. The runs have a frozen core, and on our test molecules r²SCAN's 2p shifts of Al, Si, P and S were on average 6 to 7% larger than all-electron PySCF's, by up to 0.6 eV, and some metals' were off by as large a share or more. A small shift whose initial- and final-state parts nearly cancel can be off by a larger one. A member with unlike atoms of an element gives the sort that its note names. Unless the quantity names an element, that atom can be of another element from one member to the next, as the one that binds comes first. Outside metals each face has its own zero, its vacuum level, so a change of binding energy between faces includes that of their potentials, and spectra wouldn't show it as it stands. Members can differ in their site and coverage, and their own records have the known errors."], "members": [{"member": "bare C54-TiSi₂(001)", "note": "2p3/2 of P, bonded to 2 Si and 2 Ti of the surface; its sort is unchecked against measurements", "r²SCAN": 128.42, "RPBE": 128.49, "PBEsol": 128.61}, {"member": "bare CoSi₂(111), ending in a Si–Co–Si trilayer", "note": "2p3/2 of P, bonded to 3 Si and Co of the surface; its sort is unchecked against measurements", "r²SCAN": 129.24, "RPBE": 129.32, "PBEsol": 129.4}, {"member": "bare NiSi(010), in the setting Pnma, whose b is the shortest axis", "note": "2p3/2 of P in Cl2P, bonded to 2 Cl, and to 2 Si of the surface; its sort is unchecked against measurements", "r²SCAN": 131.2, "RPBE": 131.1, "PBEsol": 131.16}, {"member": "bare NiAl(110)", "note": "2p3/2 of P, bonded to 2 Ni and 2 Al of the surface; its sort is unchecked against measurements", "r²SCAN": 127.85, "RPBE": 127.98, "PBEsol": 128.13}, {"member": "bare RuAl(110)", "note": "2p3/2 of P, bonded to 2 Ru and 2 Al of the surface; its sort is unchecked against measurements", "r²SCAN": 128.52, "RPBE": 128.6, "PBEsol": 128.72}], "agreement": {"margin": 0.1, "all methods": {"on_each_member's_sign": {"agree": 5, "disagree": 0}, "on_each_pair's_order": {"agree": 9, "disagree": 0, "too_close_to_tell": 1}}, "RPBE against r²SCAN": {"on_each_member's_sign": {"agree": 5, "disagree": 0}, "on_each_pair's_order": {"agree": 9, "disagree": 0, "too_close_to_tell": 1}, "mean_difference": 0.052, "mean_absolute_difference_as_percent_of_the_mean_size": 0.1, "mean_absolute_difference_in_changes_between_members_as_percent_of_their_mean_size": 6.2}, "PBEsol against r²SCAN": {"on_each_member's_sign": {"agree": 5, "disagree": 0}, "on_each_pair's_order": {"agree": 9, "disagree": 0, "too_close_to_tell": 1}, "mean_difference": 0.158, "mean_absolute_difference_as_percent_of_the_mean_size": 0.1, "mean_absolute_difference_in_changes_between_members_as_percent_of_their_mean_size": 9.0}}}, {"quantity": "shift from free PCl3's P bonded to 3 Cl, in eV", "methods_and_checks": ["Plane-wave PAW DFT in VASP 6.6.1, as the difference of total energies with and without a core hole, corrected on a surface for the hole's periodic images. Each functional takes the same structure, which r²SCAN+rVV10 in our DFT code relaxed, mostly from a learned potential's proposal. Each element's binding energies are tied to one measured line, so the functionals' agreement on their size shows little, and it's their changes between members that test them. The runs have a frozen core, and on our test molecules r²SCAN's 2p shifts of Al, Si, P and S were on average 6 to 7% larger than all-electron PySCF's, by up to 0.6 eV, and some metals' were off by as large a share or more. A small shift whose initial- and final-state parts nearly cancel can be off by a larger one. A member with unlike atoms of an element gives the sort that its note names. Unless the quantity names an element, that atom can be of another element from one member to the next, as the one that binds comes first. Outside metals each face has its own zero, its vacuum level, so a change of binding energy between faces includes that of their potentials, and spectra wouldn't show it as it stands. Members can differ in their site and coverage, and their own records have the known errors."], "members": [{"member": "bare C54-TiSi₂(001)", "note": "2p3/2 of P, bonded to 2 Si and 2 Ti of the surface; counted from free PCl3's P bonded to 3 Cl; its sort is unchecked against measurements", "r²SCAN": -7.68, "RPBE": -7.48, "PBEsol": -7.27}, {"member": "bare CoSi₂(111), ending in a Si–Co–Si trilayer", "note": "2p3/2 of P, bonded to 3 Si and Co of the surface; counted from free PCl3's P bonded to 3 Cl; its sort is unchecked against measurements", "r²SCAN": -5.33, "RPBE": -5.26, "PBEsol": -5.13}, {"member": "bare NiSi(010), in the setting Pnma, whose b is the shortest axis", "note": "2p3/2 of P in Cl2P, bonded to 2 Cl, and to 2 Si of the surface; counted from free PCl3's P bonded to 3 Cl; its sort is unchecked against measurements", "r²SCAN": -3.93, "RPBE": -3.99, "PBEsol": -3.84}, {"member": "bare NiAl(110)", "note": "2p3/2 of P, bonded to 2 Ni and 2 Al of the surface; counted from free PCl3's P bonded to 3 Cl; its sort is unchecked against measurements", "r²SCAN": -7.18, "RPBE": -7.04, "PBEsol": -6.79}, {"member": "bare RuAl(110)", "note": "2p3/2 of P, bonded to 2 Ru and 2 Al of the surface; counted from free PCl3's P bonded to 3 Cl; its sort is unchecked against measurements", "r²SCAN": -6.6, "RPBE": -6.45, "PBEsol": -6.21}], "agreement": {"margin": 0.1, "all methods": {"on_each_member's_sign": {"agree": 5, "disagree": 0}, "on_each_pair's_order": {"agree": 10, "disagree": 0}}, "RPBE against r²SCAN": {"on_each_member's_sign": {"agree": 5, "disagree": 0}, "on_each_pair's_order": {"agree": 10, "disagree": 0}, "mean_difference": 0.1, "mean_absolute_difference_as_percent_of_the_mean_size": 2.0, "mean_absolute_difference_in_changes_between_members_as_percent_of_their_mean_size": 6.4}, "PBEsol against r²SCAN": {"on_each_member's_sign": {"agree": 5, "disagree": 0}, "on_each_pair's_order": {"agree": 10, "disagree": 0}, "mean_difference": 0.296, "mean_absolute_difference_as_percent_of_the_mean_size": 4.8, "mean_absolute_difference_in_changes_between_members_as_percent_of_their_mean_size": 8.9}}}, {"quantity": "Cl 2p3/2 binding energy from the Fermi level, in eV", "methods_and_checks": ["Plane-wave PAW DFT in VASP 6.6.1, as the difference of total energies with and without a core hole, corrected on a surface for the hole's periodic images. Each functional takes the same structure, which r²SCAN+rVV10 in our DFT code relaxed, mostly from a learned potential's proposal. Each element's binding energies are tied to one measured line, so the functionals' agreement on their size shows little, and it's their changes between members that test them. The runs have a frozen core, and on our test molecules r²SCAN's 2p shifts of Al, Si, P and S were on average 6 to 7% larger than all-electron PySCF's, by up to 0.6 eV, and some metals' were off by as large a share or more. A small shift whose initial- and final-state parts nearly cancel can be off by a larger one. A member with unlike atoms of an element gives the sort that its note names. Unless the quantity names an element, that atom can be of another element from one member to the next, as the one that binds comes first. Outside metals each face has its own zero, its vacuum level, so a change of binding energy between faces includes that of their potentials, and spectra wouldn't show it as it stands. Members can differ in their site and coverage, and their own records have the known errors."], "members": [{"member": "bare C54-TiSi₂(001)", "note": "2p3/2 of Cl, bonded to Ti of the surface; its sort is unchecked against measurements", "r²SCAN": 197.82, "RPBE": 197.87, "PBEsol": 197.94}, {"member": "bare CoSi₂(111), ending in a Si–Co–Si trilayer", "note": "2p3/2 of Cl, bonded to Si and Co of the surface; its sort is unchecked against measurements", "r²SCAN": 199.14, "RPBE": 199.15, "PBEsol": 199.2}, {"member": "bare NiSi(010), in the setting Pnma, whose b is the shortest axis", "note": "2p3/2 of Cl, bonded to Si of the surface; its sort is unchecked against measurements", "r²SCAN": 198.65, "RPBE": 198.65, "PBEsol": 198.66}, {"member": "bare NiAl(110)", "note": "2p3/2 of Cl, bonded to Al and 2 Ni of the surface; its sort is unchecked against measurements", "r²SCAN": 198.94, "RPBE": 198.97, "PBEsol": 199.02}, {"member": "bare RuAl(110)", "note": "2p3/2 of Cl, bonded to 2 Al and 2 Ru of the surface; its sort is unchecked against measurements", "r²SCAN": 198.95, "RPBE": 198.96, "PBEsol": 199.0}], "agreement": {"margin": 0.1, "all methods": {"on_each_member's_sign": {"agree": 5, "disagree": 0}, "on_each_pair's_order": {"agree": 9, "disagree": 0, "too_close_to_tell": 1}}, "RPBE against r²SCAN": {"on_each_member's_sign": {"agree": 5, "disagree": 0}, "on_each_pair's_order": {"agree": 9, "disagree": 0, "too_close_to_tell": 1}, "mean_difference": 0.02, "mean_absolute_difference_as_percent_of_the_mean_size": 0.0, "mean_absolute_difference_in_changes_between_members_as_percent_of_their_mean_size": 4.1}, "PBEsol against r²SCAN": {"on_each_member's_sign": {"agree": 5, "disagree": 0}, "on_each_pair's_order": {"agree": 9, "disagree": 0, "too_close_to_tell": 1}, "mean_difference": 0.064, "mean_absolute_difference_as_percent_of_the_mean_size": 0.0, "mean_absolute_difference_in_changes_between_members_as_percent_of_their_mean_size": 8.5}}}, {"quantity": "shift from free PCl3's Cl bonded to P, in eV", "methods_and_checks": ["Plane-wave PAW DFT in VASP 6.6.1, as the difference of total energies with and without a core hole, corrected on a surface for the hole's periodic images. Each functional takes the same structure, which r²SCAN+rVV10 in our DFT code relaxed, mostly from a learned potential's proposal. Each element's binding energies are tied to one measured line, so the functionals' agreement on their size shows little, and it's their changes between members that test them. The runs have a frozen core, and on our test molecules r²SCAN's 2p shifts of Al, Si, P and S were on average 6 to 7% larger than all-electron PySCF's, by up to 0.6 eV, and some metals' were off by as large a share or more. A small shift whose initial- and final-state parts nearly cancel can be off by a larger one. A member with unlike atoms of an element gives the sort that its note names. Unless the quantity names an element, that atom can be of another element from one member to the next, as the one that binds comes first. Outside metals each face has its own zero, its vacuum level, so a change of binding energy between faces includes that of their potentials, and spectra wouldn't show it as it stands. Members can differ in their site and coverage, and their own records have the known errors."], "members": [{"member": "bare C54-TiSi₂(001)", "note": "2p3/2 of Cl, bonded to Ti of the surface; counted from free PCl3's Cl bonded to P; its sort is unchecked against measurements", "r²SCAN": -4.81, "RPBE": -4.76, "PBEsol": -4.6}, {"member": "bare CoSi₂(111), ending in a Si–Co–Si trilayer", "note": "2p3/2 of Cl, bonded to Si and Co of the surface; counted from free PCl3's Cl bonded to P; its sort is unchecked against measurements", "r²SCAN": -1.96, "RPBE": -2.09, "PBEsol": -1.98}, {"member": "bare NiSi(010), in the setting Pnma, whose b is the shortest axis", "note": "2p3/2 of Cl, bonded to Si of the surface; counted from free PCl3's Cl bonded to P; its sort is unchecked against measurements", "r²SCAN": -3.02, "RPBE": -3.11, "PBEsol": -2.99}, {"member": "bare NiAl(110)", "note": "2p3/2 of Cl, bonded to Al and 2 Ni of the surface; counted from free PCl3's Cl bonded to P; its sort is unchecked against measurements", "r²SCAN": -2.63, "RPBE": -2.71, "PBEsol": -2.55}, {"member": "bare RuAl(110)", "note": "2p3/2 of Cl, bonded to 2 Al and 2 Ru of the surface; counted from free PCl3's Cl bonded to P; its sort is unchecked against measurements", "r²SCAN": -2.7, "RPBE": -2.75, "PBEsol": -2.58}], "agreement": {"margin": 0.1, "all methods": {"on_each_member's_sign": {"agree": 5, "disagree": 0}, "on_each_pair's_order": {"agree": 9, "disagree": 0, "too_close_to_tell": 1}}, "RPBE against r²SCAN": {"on_each_member's_sign": {"agree": 5, "disagree": 0}, "on_each_pair's_order": {"agree": 9, "disagree": 0, "too_close_to_tell": 1}, "mean_difference": -0.06, "mean_absolute_difference_as_percent_of_the_mean_size": 2.6, "mean_absolute_difference_in_changes_between_members_as_percent_of_their_mean_size": 6.6}, "PBEsol against r²SCAN": {"on_each_member's_sign": {"agree": 5, "disagree": 0}, "on_each_pair's_order": {"agree": 9, "disagree": 0, "too_close_to_tell": 1}, "mean_difference": 0.084, "mean_absolute_difference_as_percent_of_the_mean_size": 3.0, "mean_absolute_difference_in_changes_between_members_as_percent_of_their_mean_size": 9.0}}}, {"quantity": "shift from the substrate's own line, of a surface atom that the species has changed, in eV", "methods_and_checks": ["Plane-wave PAW DFT in VASP 6.6.1, as the difference of total energies with and without a core hole, corrected on a surface for the hole's periodic images. Each functional takes the same structure, which r²SCAN+rVV10 in our DFT code relaxed, mostly from a learned potential's proposal. Each element's binding energies are tied to one measured line, so the functionals' agreement on their size shows little, and it's their changes between members that test them. The runs have a frozen core, and on our test molecules r²SCAN's 2p shifts of Al, Si, P and S were on average 6 to 7% larger than all-electron PySCF's, by up to 0.6 eV, and some metals' were off by as large a share or more. A small shift whose initial- and final-state parts nearly cancel can be off by a larger one. A member with unlike atoms of an element gives the sort that its note names. Unless the quantity names an element, that atom can be of another element from one member to the next, as the one that binds comes first. Outside metals each face has its own zero, its vacuum level, so a change of binding energy between faces includes that of their potentials, and spectra wouldn't show it as it stands. Members can differ in their site and coverage, and their own records have the known errors."], "members": [{"member": "bare C54-TiSi₂(001)", "note": "2p3/2 of surface Ti bonded to 8 Si, and to Cl of the species; its sort is unchecked against measurements", "r²SCAN": 0.88, "RPBE": 0.81, "PBEsol": 0.81}, {"member": "bare CoSi₂(111), ending in a Si–Co–Si trilayer", "note": "2p3/2 of surface Si bonded to Co, and to 2 Cl and P of the species; its sort is unchecked against measurements", "r²SCAN": 1.33, "RPBE": 1.2, "PBEsol": 1.19}, {"member": "bare NiSi(010), in the setting Pnma, whose b is the shortest axis", "note": "2p3/2 of surface Ni bonded to 4 Si, and to Cl of the species; its sort is unchecked against measurements", "r²SCAN": -0.89, "RPBE": -0.88, "PBEsol": -0.86}, {"member": "bare NiAl(110)", "note": "2p3/2 of surface Al bonded to 6 Ni and 4 Al, and to Cl of the species; its sort is unchecked against measurements", "r²SCAN": 0.38, "RPBE": 0.35, "PBEsol": 0.37}, {"member": "bare RuAl(110)", "note": "3d5/2 of surface Ru bonded to 6 Al and 4 Ru, and to P of the species; its sort is unchecked against measurements", "r²SCAN": 0.36, "RPBE": 0.33, "PBEsol": 0.32}], "agreement": {"margin": 0.1, "all methods": {"on_each_member's_sign": {"agree": 5, "disagree": 0}, "on_each_pair's_order": {"agree": 9, "disagree": 0, "too_close_to_tell": 1}}, "RPBE against r²SCAN": {"on_each_member's_sign": {"agree": 5, "disagree": 0}, "on_each_pair's_order": {"agree": 9, "disagree": 0, "too_close_to_tell": 1}, "mean_difference": -0.05, "mean_absolute_difference_as_percent_of_the_mean_size": 7.0, "mean_absolute_difference_in_changes_between_members_as_percent_of_their_mean_size": 6.5}, "PBEsol against r²SCAN": {"on_each_member's_sign": {"agree": 5, "disagree": 0}, "on_each_pair's_order": {"agree": 9, "disagree": 0, "too_close_to_tell": 1}, "mean_difference": -0.046, "mean_absolute_difference_as_percent_of_the_mean_size": 7.6, "mean_absolute_difference_in_changes_between_members_as_percent_of_their_mean_size": 8.1}}}]}